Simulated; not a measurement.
{"formula": "AgTiF5", "space_group": "Immm", "property": "lattice thermal conductivity", "of": {"temperature_K": 300}, "method": {"name": "harmonic phonons by finite displacements in r²SCAN", "program": "Our DFT code for the forces and phonopy 4.13 for the interpolation, with our own scripts for the force constants and sums", "known_error": "In our tests of r²SCAN, 11 of 136 crystals with a measured structure had an imaginary mode, and in 7 crystals whose lowest mode was at 20i to 73i cm⁻¹, VASP's lay within 9 cm⁻¹ of it."}, "notes": ["Wavevectors q are in the reciprocal axes of the conventional cell.", "The remaining notes are on the crystal's structure and ground state.", "r²SCAN puts Cu's and Ag's filled d levels too high, so such a compound's gap is typically 1 to 2 eV too narrow, and can close."], "caution": "Some of these results are doubtful; see the notes after them.", "values": {"conductivity_W_per_m_K": null}, "structure": {"cell": {"a": 3.897, "b": 6.775, "c": 8.36}, "sites": [["Ag", "2a", 0, 0, 0], ["Ti", "2c", 0.5, 0.5, 0], ["F", "2d", 0.5, 0, 0.5], ["F", "4h", 0, 0.274, 0.5], ["F", "4i", 0, 0, 0.281]], "relaxed_in": "r²SCAN", "starting_structure": "a calculated one from the Alexandria database"}, "ground_state": {"method": "r²SCAN", "program": "our DFT code", "energy_above_hull_meV_per_atom": 5, "magnetic_order": "none"}, "notes_on_the_results": {"notes": ["No conductivity was calculated, since the Boltzmann equation needs every phonon to be real.", "There are imaginary modes at 8 of the 12 wavevectors that were calculated. The lowest calculated mode is 34i cm⁻¹ at q = (1/2, 1/2, 0). It has 100% of its kinetic energy on F. F moves furthest. So the crystal would distort at 0 K, unless zero-point motion prevents it. Heat can make such a structure stable, which harmonic phonons can't show."]}, "run_times": {"this_property": ["Our DFT code, r²SCAN single point, 11 runs (7 atoms, 256 k-points): 8 to 28 s each on 4 vCPUs (AMD EPYC), summing to 4.0 min.", "Our DFT code, r²SCAN single point, 68 runs: from 7 s (14 atoms, 128 k-points) to 27 s (28 atoms, 64 k-points) on 16 vCPUs (AMD EPYC), summing to 20 min.", "Our DFT code, r²SCAN DFPT permittivity and Born charges with their ground state (7 atoms, 144 k-points, further k-points of its own for the field's response): 9 s on 16 vCPUs (AMD EPYC).", "phonopy, phonon spectrum and thermal properties from given force constants (7 atoms): 2 s on 4 vCPUs (AMD EPYC).", "phonopy, phonon density of states from given force constants (7 atoms): 1 s on 4 vCPUs (AMD EPYC).", "Together these used 5.7 vCPU-hours."]}}